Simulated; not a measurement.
{"material": "amorphous Sc₀.₇La₀.₃O₁.₅ on 4H-SiC", "family": "amorphous insulators on GaN and silicon carbide", "design": {"channel": "4H-SiC", "host": "Sc", "guest": "La", "share": 0.3, "nitrogen": 0}, "what": "one cell of amorphous Sc₀.₇La₀.₃O₁.₅", "formula": "La12Sc28O60", "method": "Quenched from the melt with the learned potential PET-MAD, which also gave the vibrations, and relaxed with its cell in r²SCAN (our DFT code). The gap with vibrations is from one snapshot, so its difference from the gap at rest is noisy. A gap is at Γ. It passes over one filled level for every 20 anions, and up to as many empty ones that are spread over fewer than ten atoms. Our DFT code is version 0.2.0, and VASP is version 6.6.1, in our patched build r10. PET-MAD gives forces in two ways, as the gradient of its energy and by a quicker direct prediction, which needn't agree with it. This cell was quenched with the gradient, and the glasses in the method's own check against measurements with the direct forces. The optical permittivity is from r²SCAN in VASP.", "check_against_measurements": {"summary": "Barriers for holes were compared with 18 photoemission values from three groups, mostly of simple oxides on GaN. A change of insulator within one group's values was 0.63 eV off, against 1.03 eV for predicting no change, but among the metal oxides alone it was hardly better than predicting no change. Barriers for electrons failed the same check (1.6 eV off, no better than no change), and oxynitrides, the interface's own dipole and the other properties are unchecked.", "properties": {"barrier for holes": {"bar": "missed, with an error in a change of 0.63 eV, where 0.5 was allowed and predicting no change gives 1.03", "least_change_taken_as_resolved": "0.65 eV"}}, "failed": {"barrier for electrons": "an error in a change of 1.63 eV, against a bar of 0.50 and 1.60 for predicting no change"}}, "known_limit": "Against 12 measured cases on GaN and SiC, ten of this method's conduction edges were within about 0.8 eV, as often high as low. MgO's was about 3 eV too low, and that of an oxide of Al and Ti 1.5 eV too high. So a change in the barrier for electrons between insulators was no better than predicting none.", "caveats": ["By our own rule, a cell is partly crystallised if its cations' strongest Bragg peak is over half a perfect crystal's. Glassy ones have 0.15 to 0.4 of it, and some lie between.", "The hybrid's gaps of these glasses can miss those of real films by about 2 eV either way. Silica's is 9.9 eV against a measured 8.9 (Afanas'ev and Stesmans, 2000), and MgO's barriers on GaN are 2.3 eV for holes and 0.1 for electrons, against a measured 1.2 and 2.8 (Supardan and colleagues, 2019)."], "quench_ps": 13.8, "partly_crystallised": false, "density_g_cm3": 4.536, "optical_permittivity_zz": 4.144, "gap_ev": {"r2scan": 4.137, "hse06": 5.202, "dielectric_dependent_pbe0": 5.869, "dielectric_dependent_pbe0_with_vibrations": 5.583}, "cations": {"La": {"anions_around": 7.0, "median_bond_angstrom": 2.526}, "Sc": {"anions_around": 5.393, "median_bond_angstrom": 2.083}}, "largest_force_left_ev_angstrom": 0.035, "structure_from_learned_potential": {"lattice_angstrom": [[11.217, 0.0, 0.0], [0.0, 11.217, 0.0], [0.0, 0.0, 11.217]], "sites_fractional": [["Sc", 0.5313, 0.4245, 0.2821], ["Sc", 0.3202, 0.3149, 0.7331], ["O", 0.2477, 0.9612, 0.4961], ["La", 0.8613, 0.191, 0.9853], ["La", 0.757, 0.5036, 0.4838], ["O", 0.0276, 0.5392, 0.7323], ["Sc", 0.6351, 0.6236, 0.7387], ["La", 0.394, 0.7721, 0.5402], ["O", 0.1205, 0.5482, 0.953], ["O", 0.0066, 0.2946, 0.5951], ["Sc", 0.4062, 0.4897, 0.5277], ["O", 0.8684, 0.5876, 0.047], ["Sc", 0.7896, 0.9797, 0.2739], ["La", 0.6157, 0.3321, 0.807], ["O", 0.1719, 0.8535, 0.0482], ["O", 0.0255, 0.1207, 0.1349], ["O", 0.9154, 0.9736, 0.9597], ["Sc", 0.6929, 0.5233, 0.036], ["O", 0.1441, 0.0293, 0.8399], ["O", 0.9046, 0.3179, 0.3099], ["Sc", 0.4185, 0.4829, 0.0053], ["Sc", 0.0648, 0.9437, 0.469], ["Sc", 0.7337, 0.2551, 0.2703], ["O", 0.0824, 0.5649, 0.2199], ["O", 0.9426, 0.0581, 0.3892], ["O", 0.6458, 0.3434, 0.402], ["O", 0.4288, 0.8914, 0.0357], ["O", 0.6927, 0.1049, 0.4077], ["Sc", 0.1857, 0.6711, 0.0712], ["O", 0.671, 0.1913, 0.6568], ["Sc", 0.2862, 0.9886, 0.9554], ["O", 0.9828, 0.7904, 0.7994], ["La", 0.8555, 0.1442, 0.5753], ["O", 0.4523, 0.6142, 0.6597], ["La", 0.3019, 0.8995, 0.2356], ["Sc", 0.9692, 0.9663, 0.786], ["Sc", 0.9261, 0.6789, 0.6734], ["Sc", 0.0736, 0.4536, 0.5831], ["O", 0.5314, 0.5269, 0.1378], ["Sc", 0.7618, 0.8485, 0.5483], ["O", 0.8058, 0.5859, 0.2912], ["O", 0.6469, 0.1311, 0.9113], ["Sc", 0.3388, 0.235, 0.2177], ["Sc", 0.0841, 0.1951, 0.7307], ["La", 0.5859, 0.0025, 0.7417], ["Sc", 0.9265, 0.5037, 0.8971], ["O", 0.9219, 0.1577, 0.7888], ["O", 0.7511, 0.6845, 0.6023], ["O", 0.7684, 0.8289, 0.3746], ["O", 0.4685, 0.0887, 0.5402], ["O", 0.458, 0.3339, 0.6138], ["O", 0.3202, 0.1098, 0.0828], ["O", 0.9621, 0.5651, 0.5052], ["O", 0.7607, 0.1208, 0.1586], ["O", 0.25, 0.4532, 0.6422], ["O", 0.7817, 0.3946, 0.9128], ["O", 0.4519, 0.8325, 0.3541], ["Sc", 0.0267, 0.1874, 0.2946], ["La", 0.5515, 0.0768, 0.0854], ["O", 0.2747, 0.6028, 0.4541], ["O", 0.6727, 0.4648, 0.6647], ["Sc", 0.9091, 0.4643, 0.1864], ["O", 0.3011, 0.6761, 0.2014], ["O", 0.8028, 0.9639, 0.6822], ["O", 0.2867, 0.4011, 0.121], ["O", 0.1638, 0.3104, 0.8387], ["Sc", 0.5441, 0.989, 0.3989], ["Sc", 0.2409, 0.9859, 0.693], ["O", 0.4109, 0.3551, 0.882], ["O", 0.52, 0.26, 0.1949], ["O", 0.1008, 0.8855, 0.2932], ["O", 0.5454, 0.5653, 0.4085], ["O", 0.0512, 0.0326, 0.6269], ["O", 0.9605, 0.8123, 0.5293], ["O", 0.3836, 0.0065, 0.8058], ["O", 0.9848, 0.366, 0.0439], ["O", 0.6192, 0.942, 0.2311], ["O", 0.7387, 0.391, 0.1547], ["La", 0.96, 0.7156, 0.3331], ["Sc", 0.0241, 0.9477, 0.1076], ["O", 0.3704, 0.3942, 0.3546], ["O", 0.1968, 0.2058, 0.3405], ["O", 0.2559, 0.8061, 0.695], ["O", 0.4017, 0.0807, 0.3164], ["Sc", 0.1522, 0.3783, 0.0007], ["O", 0.2508, 0.1722, 0.6438], ["Sc", 0.503, 0.7451, 0.9631], ["La", 0.8169, 0.7855, 0.9591], ["Sc", 0.5713, 0.2296, 0.5216], ["La", 0.2301, 0.624, 0.7741], ["O", 0.3419, 0.642, 0.9564], ["O", 0.5683, 0.5452, 0.9015], ["O", 0.649, 0.7161, 0.0631], ["O", 0.5853, 0.8847, 0.5544], ["La", 0.6149, 0.7214, 0.2691], ["O", 0.8115, 0.6251, 0.8186], ["O", 0.6051, 0.7971, 0.8287], ["Sc", 0.3042, 0.1275, 0.4702], ["Sc", 0.2525, 0.5339, 0.2926], ["O", 0.8847, 0.8581, 0.1683]]}, "structure_after_r2scan": {"lattice_angstrom": [[11.184, 0.158, 0.014], [0.158, 11.346, -0.038], [0.014, -0.038, 11.212]], "sites_fractional": [["Sc", 0.533, 0.427, 0.2825], ["Sc", 0.315, 0.3147, 0.7278], ["O", 0.248, 0.9607, 0.4907], ["La", 0.8608, 0.193, 0.9871], ["La", 0.7554, 0.5014, 0.4842], ["O", 0.0318, 0.5372, 0.7373], ["Sc", 0.6382, 0.6231, 0.7417], ["La", 0.3973, 0.7686, 0.535], ["O", 0.1338, 0.5523, 0.9571], ["O", 0.0004, 0.2922, 0.5987], ["Sc", 0.4062, 0.489, 0.5248], ["O", 0.8718, 0.5812, 0.0497], ["Sc", 0.7895, 0.977, 0.2745], ["La", 0.6116, 0.3358, 0.8067], ["O", 0.1763, 0.8705, 0.0436], ["O", 0.0237, 0.1161, 0.1368], ["O", 0.9123, 0.9717, 0.9599], ["Sc", 0.6968, 0.5214, 0.0385], ["O", 0.1429, 0.0312, 0.8377], ["O", 0.9003, 0.3102, 0.3114], ["Sc", 0.4199, 0.495, 0.0053], ["Sc", 0.0634, 0.9368, 0.4703], ["Sc", 0.7305, 0.2524, 0.2693], ["O", 0.07, 0.533, 0.2577], ["O", 0.9437, 0.0549, 0.3906], ["O", 0.646, 0.3422, 0.4047], ["O", 0.4279, 0.9, 0.038], ["O", 0.6904, 0.1027, 0.406], ["Sc", 0.2016, 0.6916, 0.0471], ["O", 0.6675, 0.1923, 0.6566], ["Sc", 0.2858, 0.0019, 0.9554], ["O", 0.9787, 0.7894, 0.7999], ["La", 0.8548, 0.1441, 0.5754], ["O", 0.4478, 0.6125, 0.6609], ["La", 0.2976, 0.9042, 0.2384], ["Sc", 0.9664, 0.9649, 0.7861], ["Sc", 0.9251, 0.6735, 0.6764], ["Sc", 0.0682, 0.4475, 0.5872], ["O", 0.532, 0.5307, 0.1402], ["Sc", 0.763, 0.8456, 0.5505], ["O", 0.8039, 0.584, 0.2924], ["O", 0.6395, 0.1374, 0.911], ["Sc", 0.3413, 0.2415, 0.2202], ["Sc", 0.0818, 0.1912, 0.733], ["La", 0.5869, 0.0066, 0.7401], ["Sc", 0.9299, 0.4966, 0.8997], ["O", 0.9192, 0.1546, 0.7911], ["O", 0.7484, 0.6838, 0.6053], ["O", 0.7695, 0.8288, 0.3765], ["O", 0.4667, 0.0908, 0.5377], ["O", 0.4584, 0.3344, 0.6162], ["O", 0.3223, 0.1283, 0.0762], ["O", 0.9574, 0.5625, 0.5136], ["O", 0.7615, 0.1167, 0.1585], ["O", 0.2473, 0.4505, 0.6322], ["O", 0.7838, 0.393, 0.9136], ["O", 0.4524, 0.8327, 0.3489], ["Sc", 0.0262, 0.1826, 0.2967], ["La", 0.5509, 0.0789, 0.0886], ["O", 0.2825, 0.6064, 0.4501], ["O", 0.6738, 0.4662, 0.668], ["Sc", 0.9135, 0.4569, 0.1923], ["O", 0.28, 0.6781, 0.1966], ["O", 0.8022, 0.9656, 0.6793], ["O", 0.293, 0.4082, 0.1243], ["O", 0.1592, 0.3112, 0.834], ["Sc", 0.5438, 0.9876, 0.3986], ["Sc", 0.2406, 0.9826, 0.6911], ["O", 0.396, 0.3757, 0.8769], ["O", 0.5246, 0.2606, 0.1997], ["O", 0.0986, 0.8803, 0.2947], ["O", 0.5473, 0.5655, 0.4093], ["O", 0.0504, 0.0293, 0.627], ["O", 0.9608, 0.8071, 0.5307], ["O", 0.3825, 0.0035, 0.8029], ["O", 0.9949, 0.366, 0.0426], ["O", 0.6218, 0.9407, 0.2305], ["O", 0.7382, 0.3885, 0.1562], ["La", 0.9614, 0.7082, 0.3357], ["Sc", 0.0196, 0.9467, 0.1071], ["O", 0.3726, 0.3944, 0.3561], ["O", 0.1968, 0.2061, 0.3389], ["O", 0.2521, 0.8042, 0.6881], ["O", 0.4031, 0.081, 0.3126], ["Sc", 0.1639, 0.381, 0.9978], ["O", 0.248, 0.1702, 0.6419], ["Sc", 0.5071, 0.757, 0.9618], ["La", 0.8202, 0.7809, 0.9608], ["Sc", 0.569, 0.2282, 0.5191], ["La", 0.2382, 0.6209, 0.7632], ["O", 0.351, 0.657, 0.9485], ["O", 0.5718, 0.5439, 0.9034], ["O", 0.649, 0.716, 0.0626], ["O", 0.5842, 0.8856, 0.5533], ["La", 0.6207, 0.7207, 0.2686], ["O", 0.8134, 0.6203, 0.821], ["O", 0.6122, 0.8017, 0.8301], ["Sc", 0.3011, 0.1255, 0.4688], ["Sc", 0.2475, 0.5316, 0.2891], ["O", 0.8857, 0.8512, 0.1674]]}, "run_times": ["r²SCAN and HSE06 on the channel's crystal in our DFT code (8 atoms): 8 s on 16 vCPUs (Intel Xeon).", "melt and quench of the insulator on the channel with PET-MAD, 10 runs (280 atoms): 699 to 2,310 s each on 16 vCPUs (AMD EPYC, Intel Xeon).", "r²SCAN relaxation of the stack in our DFT code, 10 runs (376 atoms): 178 to 380 s each on 16 vCPUs (AMD EPYC, Intel Xeon).", "melt, quench and vibrations of the glass with PET-MAD, on its energy's gradient, 6 runs (100 atoms): 1,749 to 1,962 s each on 4 vCPUs (Intel Xeon).", "r²SCAN relaxation of the glass in our DFT code, 6 runs (100 atoms): 109 to 480 s each on 16 vCPUs (AMD EPYC).", "levels of the glass in our DFT code, once with HSE06 and twice with dielectric-dependent PBE0, 6 runs (100 atoms): 213 to 398 s each on 16 vCPUs (AMD EPYC, Intel Xeon)."]}